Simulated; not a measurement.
{"formula": "Rb2PBr5", "space_group": "I4mm", "property": "orbital make-up of the electronic states", "method": {"name": "r²SCAN+rVV10, with Löwdin's projections of the states", "program": "our DFT code", "known_error": "In our tests on 61 crystals, our DFT code and VASP agreed within 0.05 eV on a centre and 1 point on a share nine times in ten, but another choice of orbitals often changes a share by 10 to 60% of itself, and typically moves a centre by 0.1 eV, or by 0.3 for an early metal's d and 0.7 for a metal's p."}, "notes": ["Our DFT code projects the states on free atoms' orbitals, made orthogonal by Löwdin's method, and our own script averages over energy, so counts and shares are approximate.", "A shell's centre is the mean energy of the middle 80% of its filled states, over all its element's atoms, and its marks are the means around their 10% and 90% points. Its count includes its share of the bonds, so a formally empty shell has one too.", "Energies are from the valence-band top, and states are counted down to −17 eV. A shell may have gaps between its marks, so its centre is a mean and needn't be a level. Weight in a distant band can pull a mark far out, and the centre too.", "The shares of the highest filled and the lowest empty state are means over any states that are degenerate with them. Those within 0.3 eV can differ, since a flatter band nearby can outweigh that state.", "The rest of the states lies in shells that aren't named, such as most elements' outer s, or in no orbital, as between the atoms. Most metals' empty p shells aren't projected on, so their neighbours' counts and shares take in part of that weight.", "These states are calculated without spin–orbit coupling, which would split Br 4p and Rb 4p.", "The remaining notes are on the crystal's structure and ground state.", "The gap of a halide in r²SCAN+rVV10 is typically 25 to 35% too narrow, by our tests."], "structure": {"cell": {"a": 7.698, "c": 9.228}, "sites": [["Rb", "4b", 0, 0.5, 0], ["P", "2a", 0, 0, 0.2373], ["Br", "2a", 0, 0, 0.9942], ["Br", "8c", 0.2377, 0.2377, 0.25]], "relaxed_in": "r²SCAN+rVV10", "starting_structure": "a calculated one from the Alexandria database"}, "values": {"filled_shells": {"Rb 4p": {"electrons_per_atom": 6.0, "centre_eV": -9.86, "lower_mark_eV": -9.9, "upper_mark_eV": -9.8}, "P 3p": {"electrons_per_atom": 2.6, "centre_eV": null, "lower_mark_eV": null, "upper_mark_eV": -2.6}, "Br 4p": {"electrons_per_atom": 5.4, "centre_eV": -1.96, "lower_mark_eV": -4.3, "upper_mark_eV": -0.8}}, "shares_within_0.3_eV_of_the_valence_band_top_percent": {"Br 4p": 77, "P 3p": 6, "the rest": 17}, "shares_within_0.3_eV_of_the_conduction_band_bottom_percent": {"P 3p": 54, "Br 4p": 32, "the rest": 14}, "shares_of_the_highest_filled_state_percent": {"Br 4p": 77, "P 3p": 5, "the rest": 18}, "shares_of_the_lowest_empty_state_percent": {"P 3p": 55, "Br 4p": 30, "the rest": 15}}, "ground_state": {"method": "r²SCAN+rVV10", "program": "our DFT code", "energy_above_hull_meV_per_atom": 27, "magnetic_order": "none"}, "notes_on_the_results": {"notes": ["Part of P 3p lies far down, among the s bands, which pull its lower mark down to −12.2 eV, and can pull its centre too, which comes out at −4.84 eV, so neither is given as a value.", "The highest energy at which Rb 4p holds most of the states is −9.79 eV, with no empty range between that and the next filled states."]}, "run_times": {"this_property": ["Our DFT code, r²SCAN+rVV10 single point with density of states (8 atoms, 5×5×5 k-mesh, 10×10×10 k-mesh for the density of states): 28 s on 16 vCPUs (Intel Xeon)."]}}